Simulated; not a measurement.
{"formula": "AcFeTcO6", "space_group": "P312", "property": "magnetic ground state among collinear orders", "method": {"name": "r²SCAN+U (U = 2.5 eV on Fe)", "program": "dft", "known_error": "On oxides and halides with a U in our tests, it told rightly whether a magnet has a net moment or is an antiferromagnet in 158 of 184, missed measured ordered moments by 0.3 μB on average, and gave an order to 10 of 11 that really have none."}, "notes": ["The moments are spins alone, and a site's is that within a sphere whose radius is about 0.4 of its atom's shortest bond. That holds only a third to three quarters of a 4d or 5d ion's spin.", "The values with spin–orbit coupling rest on a further run, with no atom moved and the spins started along c. All the others leave it out."], "caution": "Some of these results are doubtful; see the notes after them.", "values": {"magnetic_order": "antiferromagnetic", "kind_of_order_is_decided_in_this_method": true, "net_moment_μB_per_formula_unit": 0.0, "site_moments_μB": {"Fe": [3.96, -3.96], "Tc": [0.52, -0.52], "O": [0.08, -0.08]}, "with_spin_orbit": {"sizes_of_spin_moments_μB": {"Fe": 3.96, "Tc": 0.52}}, "without_it_on_the_same_k_points": {"sizes_of_spin_moments_μB": {"Fe": 3.96, "Tc": 0.52}}, "list_of_orders": [{"order": "the ground state's order (spins opposed in all of the Fe–Tc pairs at 3.01 Å and all of the Fe–Fe pairs at 5.29 Å)", "energy_meV_per_magnetic_atom": -17.7}, {"order": "Fe opposed to Tc (spins opposed in all of the Fe–Tc pairs at 3.01 Å and none of the Fe–Fe pairs at 5.29 Å)", "energy_meV_per_magnetic_atom": -16.4}, {"order": "spins opposed in 2/3 of the Fe–Tc pairs at 3.01 Å and all of the Fe–Fe pairs at 5.29 Å", "energy_meV_per_magnetic_atom": -11.2}, {"order": "parallel spins", "energy_meV_per_magnetic_atom": 0}]}, "structure": {"cell": {"a": 5.225, "c": 5.272}, "sites": [["Fe", "1a", 0, 0, 0], ["Ac", "1d", "1/3", "2/3", 0.5], ["Tc", "1e", "2/3", "1/3", 0], ["O", "6l", 0.3464, 0.0578, 0.7936]], "relaxed_in": "r²SCAN+U (U = 2.5 eV on Fe)", "starting_structure": "a calculated one from the Alexandria database"}, "ground_state": {"method": "r²SCAN+U", "program": "dft", "energy_above_hull_meV_per_atom": 62}, "notes_on_the_results": {"notes": ["By their coarse meshes of k-points, the list's energies can be several meV off.", "Spins are opposed in all of the Fe–Tc pairs at 3.02 Å.", "This is the lowest state found from nine collinear starts. The list's distances and energies, per Fe or Tc atom, are from rougher runs with fewer k-points, on the structure relaxed from parallel spins. With the two compared states relaxed and with the full k-points, this state lies 18.2 meV per Fe or Tc atom below parallel spins. The list leaves out further states, from −10.1 up.", "The electrons with a U may settle in several states, and this is the lowest that a search found in this cell.", "The crystal has moments on Tc, which has no U, and in our tests on such compounds so narrow a gap in r²SCAN+U was typically a seventh of HSE06's."]}}